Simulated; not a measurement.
{"formula": "NiPt3Te8", "space_group": "C2/m", "property": "one free layer's structure and bands, and the energy to peel it off the crystal", "method": {"name": "r²SCAN+rVV10, with HSE06 for the gap that is marked so", "program": "dft", "known_error": "In our tests its exfoliation energies lay within the wide scatter of measurements for three crystals and 35% under the one measurement for a fourth, the gaps of 11 monolayers were on average a fifth narrower than tunnelling spectra give on a substrate (which itself narrows them), and the ionisation energies of three dichalcogenides were within 0.15 eV of the usual values on a substrate, so that with the narrow gaps their affinities came out 0.4 to 0.6 eV too large, while wide-gap BN's ionisation energy was 1.5 eV too small. Those tests were all without HSE06."}, "notes": ["Energies are for each Å² that the layer has in the crystal.", "The layer's other figures leave out spin–orbit coupling.", "The shortest contact between the crystal's layers is Te–Te.", "The layer was relaxed with about 14 Å of vacuum between its images, keeping its symmetry, and wasn't tested for distortions or unstable vibrations. Its cell is converged to about 0.3% by its stress, with any steps made between relaxations in fixed cells.", "The space group and the ground state are the bulk crystal's, as are the sizes of the errors in the later notes, though their warnings about the method hold for the layer too."], "caution": "Some of these results are doubtful; see the notes after them.", "values": {"exfoliation_energy_meV_per_Å2": 30.0, "exfoliation_energy_meV_per_atom": 139, "layer_band_gap_eV": 0.3, "layer_gap_is_direct": false, "layer_least_direct_gap_eV": 0.84, "layer_valence_top_at": "Γ", "layer_conduction_bottom_at": "M", "layer_band_gap_hse06_eV": 0.56, "layer_band_gap_with_spin_orbit_eV": 0.0, "layer_ionisation_energy_eV": 4.76, "layer_electron_affinity_eV": 4.46, "layer_magnetic_order": "none", "layer_thickness_between_outermost_nuclei_Å": 2.85, "layer_strain_when_freed_percent": {"least": -2.0, "greatest": -1.9}, "layer_spacing_in_the_crystal_Å": 5.28, "shortest_contact_between_layers_Å": 3.43}, "structure": {"free_layer": {"layer_group_in_its_standard_setting": "p-3m1", "cell": {"a": 7.841, "b": 7.841, "gamma": 120.0}, "columns": ["element", "x", "y", "height_Å"], "atoms": [["Ni", 0.0, 0.0, 0.0], ["Pt", 0.0, 0.5, 0.0], ["Pt", 0.5, 0.0, 0.0], ["Pt", 0.5, 0.5, 0.0], ["Te", 0.6667, 0.3333, -1.426], ["Te", 0.1613, 0.3225, -1.373], ["Te", 0.1613, 0.8387, -1.373], ["Te", 0.6775, 0.8387, -1.373], ["Te", 0.3225, 0.1613, 1.373], ["Te", 0.8387, 0.1613, 1.373], ["Te", 0.8387, 0.6775, 1.373], ["Te", 0.3333, 0.6667, 1.426]], "relaxed_in": "r²SCAN+rVV10"}, "bulk_crystal": {"cell": {"a": 10.568, "b": 7.995, "c": 8.696, "beta": 127.2}, "sites": [["Ni", "2a", 0, 0, 0], ["Pt", "2b", 0, 0.5, 0], ["Pt", "4f", 0.25, 0.25, 0.5], ["Te", "4i", 0.0331, 0, 0.3267], ["Te", "4i", 0.4615, 0, 0.6655], ["Te", "8j", 0.2075, 0.2434, 0.1621]], "relaxed_in": "r²SCAN+rVV10", "starting_structure": "a calculated one from the Alexandria database"}}, "ground_state": {"method": "r²SCAN+rVV10", "program": "dft", "energy_above_hull_meV_per_atom": 5, "magnetic_order": "ferromagnetic"}, "notes_on_the_results": {"notes": ["The crystal's layers may have a better stacking, from which peeling would take more, but the search for it didn't settle.", "Where the edges lie is less sure than the gap, since other valleys may come close.", "In HSE06, by the DFT code, at the same positions and without spin–orbit coupling, the layer's gap is 0.56 eV, indirect by 0.58 eV. The crystal's gap in HSE06 is zero.", "In the DFT code's r²SCAN+rVV10, the layer's gap is none, or under 0.05 eV, with spin–orbit coupling and 0.30 eV without. The coupling may have inverted the bands, which wasn't tested.", "The crystal's moments died in the free layer, and its values are without them. A run can lose moments even where they would lower its energy, so the layer may still be magnetic.", "The remaining notes are on the crystal's structure and ground state.", "DFT often gives a metal weak moments that the real one lacks, so this one's may not be real."]}, "run_times": {"this_property": ["r²SCAN+rVV10 single point, 7 runs (12 atoms, spin-polarised): from 13 s (49 k-points, cell with vacuum) to 3.7 min (637 k-points) on 16 vCPUs, summing to 12 min.", "r²SCAN+rVV10 single point, 2 runs (12 atoms, cell with vacuum): 12 s (16 k-points) and 21 s (36 k-points) on 4 vCPUs (Intel Xeon).", "r²SCAN+rVV10 relaxation in a fixed cell, 4 runs (12 atoms, 49 k-points, cell with vacuum): from 11 s to 17 s (both of those: 4 steps) on 16 vCPUs (AMD EPYC), summing to 56 s.", "r²SCAN+rVV10 single point with band energies, 6 runs (12 atoms, 16 k-points, cell with vacuum): from 12 s (bands at 46 k-points) to 24 s (bands at 66 k-points) on 16 vCPUs (AMD EPYC), summing to 98 s.", "HSE06 single point with band energies (12 atoms, 18 k-points, bands at 3 k-points, cell with vacuum): 1.7 min on 32 vCPUs (Intel Xeon).", "HSE06 single point with band energies, 2 runs (12 atoms, 48 k-points, bands at 8 k-points, spin-polarised): 1.7 to 3.1 min each on 16 vCPUs (Intel Xeon).", "HSE06 single point (12 atoms, 18 k-points, cell with vacuum): 33 s on 32 vCPUs (Intel Xeon).", "PBEsol+U single point, 2 runs (12 atoms, 12 k-points, spin-polarised): 10 to 11 s each on 4 vCPUs (AMD EPYC).", "PBEsol+U search for the lowest filling of the orbitals (12 atoms, 12 k-points, spin-polarised, light settings): 20 s on 4 vCPUs (AMD EPYC).", "r²SCAN+rVV10+SOC single point with band energies (12 atoms, 36 k-points, bands at 10 k-points, cell with vacuum): 30 s on 16 vCPUs (AMD EPYC).", "Together these used 6.7 vCPU-hours."]}}